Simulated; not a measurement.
{"title": "Further dissociation, on bare β-Si₃N₄(0001): first SiH₃(NiPr₂) dissociates at its bond to NiPr₂; and in this step the fragment gives H to the face", "sort": "further dissociation", "process": "Steps of this sort occur in chemical vapour and atomic layer deposition. These molecules and this surface are one of many combinations that were calculated for comparison, and need not be a working process.", "equation": "SiH₃* → SiH₂* + H*", "notation": "A star marks what is bound to the surface. NiPr₂ is diisopropylamido.", "surface": "bare β-Si₃N₄(0001), carrying the product of SiH₃(NiPr₂) → SiH₃* + NiPr₂*. Its Si atom is bonded to one N of the face's own", "molecules": ["SiH₃(NiPr₂), (diisopropylamino)silane (DIPAS)"], "series": [{"series": "on several surfaces: first SiH₃(NiPr₂) dissociates at its bond to NiPr₂; and in this step the fragment gives H to the face", "what_changes": "the surface", "here": "bare β-Si₃N₄(0001)"}], "method": {"slab": "The slab was cut from the bulk crystal, with five atomic planes. Its lowest layers are held at the bulk's places, and their cut bonds are capped with H. Its top was annealed with the learned potential PET-MAD-S 1.6, and r²SCAN+rVV10 then chose among several forms. The cell has r²SCAN+rVV10's own lattice constants. This is the cleaved face, whose threefold Si and twofold N atoms have states in the gap. The crystal's own narrow channels run straight through the slab, to its held back. For this record DFT relaxed all but the 60 held atoms of the slab's 148 (Si₄₆C₆H₃₅N₆₁), in a periodic cell of 13.16 by 13.16 Å at 120° (1.50 nm²) that is 25 Å high. Any DFT that went into making the slab beforehand, as for its lattice constants, was done in our DFT code, another plane-wave PAW code.", "dft": "Plane-wave PAW DFT in VASP 6.6.1, with a cutoff of 500 eV, the Γ point alone, Gaussian smearing of 0.01 eV and a dipole correction. The PAW datasets are VASP's C_GW_new, H_GW, N_GW_new and Si, whose projectors are applied in real space on slabs. Structures were converged on r²SCAN+rVV10's own forces, to 0.03 eV/Å unless a doubt says otherwise, by our optimiser, in which a learned potential only chooses the next point. Each energy is then a single point from a fresh start, with its total moment held at a whole number. Where a closed shell on a slab had orbitals that polarise easily, or a narrow gap, a start with opposed moments was tried too, and a triplet if that won, if the gap was narrow or, in r²SCAN+rVV10, if one atom had filled and empty levels close together. A molecule with a small gap was tried at other total moments. Other methods began from r²SCAN+rVV10's moments, and on a slab kept an open shell's total. The lowest state is given, and that search can miss a lower one. The values in HSE06-D3(BJ), rev-vdW-DF2 and RPBE are such single points on r²SCAN+rVV10's structures, and not those methods' own minima or saddles. RPBE has no dispersion term, so can put a state that dispersion binds, as it does a large adsorbed molecule, far too high. Short launches in RPBE start each run, seed its spins, and print the charges of r²SCAN+rVV10's orbitals, which they then hold still. Their energies and forces, of which VASP can warn, aren't used.", "search": "Paths were searched with the potential PET-MAD (PET-MAD-S 1.6, learned from r²SCAN without spin), with D3(BJ) added. From 21 choices of reacting atoms it relaxed 214 poses with the bonds half made, tried to climb from 32 of them to saddles, and drove the bonds from 20 other starts, and found 27 paths, repeats included. The choices were of these sorts: towards a Si atom bonded to three N, with the Si brought to an N atom bonded to three Si; towards a Si atom bonded to three N, with the Si brought to an N atom bonded to two Si; towards a SiH bonded to three N, with the Si brought to an N atom bonded to three Si; towards a SiH bonded to three N, with the Si brought to an N atom bonded to two Si. A second learned potential made 181 further searches for saddles. 6 of the lowest paths were then tried in DFT. The record gives one that runs downhill from the gas if there is one, and otherwise the lowest, preferring those without side reactions. Each saddle has a negative curvature in DFT, and was followed down on both sides. A lower path, or another reaction altogether, may exist.", "zero_point_terms": "They are harmonic, from the vibrations of 9 atoms at and around the reacting bonds, with all the others held. Each is for r²SCAN+rVV10's own states, and needn't suit a method whose value is between others. DFT's are from central differences of 0.03 Å, which soften the turning of an X–H, so that a free H₂'s or HF's reads up to about 200i cm⁻¹. "}, "known_errors": ["This sort of step hasn't been checked against measurements. Where 17 of our saddles' energies from the gas were set against experiments, mostly for small molecules on silicon and metals, r²SCAN+rVV10 was off by 0.38 eV on average (70% of their mean size), and too low in 16. On the same structures the error was 0.30 eV (55%) in rev-vdW-DF2, 0.28 eV (51%) in RPBE. These checks, and any counts of repeated searches, are from calculations in our DFT code, another code. On our DFT code's structures for 81 cases, VASP's barriers and energies differed from that code's by a mean 0.016 eV in r²SCAN+rVV10 (1.4% of their mean size), by 0.009 eV or less in HSE06-D3(BJ) and RPBE (under 1%), and by 0.031 eV in rev-vdW-DF2 (3%). In the 38 quickest of 64 cases that were repeated whole, r²SCAN+rVV10's values differed by a median 0.013 eV (1%). But three of those searches ended with another path or site, and had values up to fourfold, or 1.5 eV, apart.", "In 97 random steps of this kind, searched with one potential, a second search with twice the tries found a path more than 0.1 eV lower, or one with no barrier, in 16, where barriers averaged 0.9 eV. Three slower ones hadn't ended, and neither search can find a mechanism that wasn't among its routes.", "In our DFT code, a finer k-mesh moved barriers and reaction energies by under 0.01 eV on average (under 1%), and by 0.17 eV at most.", "Energies are electronic ones, extrapolated to no smearing, with no zero-point, thermal or entropy terms and no spin–orbit coupling. They hold for this slab and coverage, and the slab's size wasn't varied for this case."], "reacting_bonds": {"site_and_mechanism": "towards a SiH bonded to three N, with the Si brought to an N atom bonded to two Si", "bonds_to_form": ["Si124–N98"], "bonds_to_break": ["Si124–H126"]}, "outcome": "One saddle was found on the path.", "values": [{"quantity": "barrier", "definition": "The energy of the saddle less that of the surface before the step. The path itself starts 0.11 eV above the latter, and no barrier between those two was calculated.", "eV": {"r²SCAN+rVV10": 0.54, "HSE06-D3(BJ)": 0.49, "rev-vdW-DF2": 0.36, "RPBE": 0.46}, "agreement": "The slab's 3 methods with dispersion span 0.18 eV, or 33% of r²SCAN+rVV10's value.", "zero_point_term_to_add_eV": {"r²SCAN+rVV10": 0.0}}, {"quantity": "reverse barrier", "definition": "The energy of the saddle less that of the path's end.", "eV": {"r²SCAN+rVV10": 0.15, "HSE06-D3(BJ)": 0.2, "rev-vdW-DF2": 0.17, "RPBE": 0.2}, "agreement": "The slab's 3 methods with dispersion span 0.05 eV, or 33% of r²SCAN+rVV10's value.", "zero_point_term_to_add_eV": {"r²SCAN+rVV10": -0.03}}, {"quantity": "reaction energy", "definition": "The energy of the path's end less that of the surface before the step. It's negative where the step releases energy. The product is the minimum in which this path ends, and may not be the lowest.", "eV": {"r²SCAN+rVV10": 0.39, "HSE06-D3(BJ)": 0.3, "rev-vdW-DF2": 0.19, "RPBE": 0.26}, "agreement": "The slab's 3 methods with dispersion agree on the sign, and span 0.20 eV, or 51% of r²SCAN+rVV10's value. RPBE, without dispersion, has the same sign as r²SCAN+rVV10.", "zero_point_term_to_add_eV": {"r²SCAN+rVV10": 0.03}}, {"quantity": "reaction energy to the lowest product found", "definition": "The same equation's energy, to the lowest product of a separate search over sites and conformers, which a learned potential proposed and DFT relaxed. No path to that product was calculated. This case's series take this value. Its route or site, before it relaxed: towards a SiH bonded to three N, with the Si brought to an N atom bonded to three Si. In it N74 is bonded to Si68, Si65, Si71 and Si124; Si124 is bonded to H125, H127, N101, N74, N104, Si68 and Si86; H126 is bonded to Si93.", "eV": {"r²SCAN+rVV10": -1.01, "HSE06-D3(BJ)": -1.07, "rev-vdW-DF2": -1.06, "RPBE": -0.95}, "agreement": "The slab's 3 methods with dispersion agree on the sign, and span 0.06 eV, or 6% of r²SCAN+rVV10's value. RPBE, without dispersion, has the same sign as r²SCAN+rVV10."}], "rate_constants": {"about": "log₁₀ of rates in s⁻¹ over one saddle at one site, by harmonic transition-state theory. Each takes its method's energies, and r²SCAN+rVV10's quantum vibrations of the atoms that the zero-point terms cover, with those under 50 cm⁻¹ raised to that. The spread is that of the methods with dispersion. It isn't the whole error, since tunnelling, other paths, anharmonic motion and the other atoms' entropy are left out. None is given where a barrier is too low for the theory, or from a molecule that the method binds by under 3kT. They haven't been checked against measurements, and aren't rates of growth or etching.", "tables": [{"of": "From the surface before the step over the saddle.", "rates": [{"celsius": 100, "log10_per_second": {"r²SCAN+rVV10": 4.8, "HSE06-D3(BJ)": 5.5, "rev-vdW-DF2": 7.3, "RPBE": 5.9}, "spread_in_decades": 2.5}, {"celsius": 200, "log10_per_second": {"r²SCAN+rVV10": 6.3, "HSE06-D3(BJ)": 6.9, "rev-vdW-DF2": 8.3, "RPBE": 7.2}, "spread_in_decades": 2.0}, {"celsius": 300, "log10_per_second": {"r²SCAN+rVV10": 7.3, "HSE06-D3(BJ)": 7.8, "rev-vdW-DF2": 8.9, "RPBE": 8.1}, "spread_in_decades": 1.6}, {"celsius": 400, "log10_per_second": {"r²SCAN+rVV10": 8.0, "HSE06-D3(BJ)": 8.4, "rev-vdW-DF2": 9.4, "RPBE": 8.6}, "spread_in_decades": 1.4}]}, {"of": "Backwards from the path's end over the saddle.", "rates": [{"celsius": 100, "log10_per_second": {"r²SCAN+rVV10": 11.1, "HSE06-D3(BJ)": 10.5, "rev-vdW-DF2": 10.8, "RPBE": 10.4}, "spread_in_decades": 0.6}, {"celsius": 200, "log10_per_second": {"r²SCAN+rVV10": 11.5, "HSE06-D3(BJ)": 11.0, "rev-vdW-DF2": 11.3, "RPBE": 10.9}, "spread_in_decades": 0.5}, {"celsius": 300, "log10_per_second": {"r²SCAN+rVV10": 11.7, "HSE06-D3(BJ)": 11.3, "rev-vdW-DF2": 11.5, "RPBE": 11.3}, "spread_in_decades": 0.4}, {"celsius": 400, "log10_per_second": {"r²SCAN+rVV10": 11.9, "HSE06-D3(BJ)": 11.5, "rev-vdW-DF2": 11.7, "RPBE": 11.5}, "spread_in_decades": 0.4}]}]}, "notes": ["HSE06-D3(BJ)'s exact exchange is on VASP's coarser grid (PRECFOCK = Fast). "], "states": {"about": "All of these are r²SCAN+rVV10's, unless a key names another method. An atom's number is its place in the cell, and a bonded neighbour is any atom within about 1.3 times the sum of the covalent radii, which at a saddle can be a mere contact. Energies count from the surface before the step, with any arriving gas far away. An imaginary wavenumber is from DFT's curvature along a direction that the optimiser's model gave, so its size is roughly a lower limit. Stiff vibrations are the harmonic ones above 1300 cm⁻¹, of the atoms around the reacting bonds alone. A slab's gap and edges are those of the whole thin slab at its k-points, surface states and underside included, so they aren't the material's own. The dipole is the whole cell's, and is positive where its positive end is on top. Bader's charges are from VASP's smooth valence density, in basins that critic2 found, and in tests lay up to 0.23 e from those of our DFT code (about 6% of Si's, and 10% of H's). ", "in_order": [{"state": "the surface before the step", "is": "a minimum", "energy_eV": 0.0, "lengths_Å": {"Si124–N98": 3.68, "Si124–H126": 1.58}, "stiff_vibrations_per_cm": [2029, 2255, 2347], "bonded_neighbours_Å": {"N98": "Si87 1.61, Si71 1.68", "Si124": "H125 1.46, H127 1.48, H126 1.58, N101 1.70", "H126": "Si124 1.58, Si93 1.64"}, "bader_charges_e": {"N98": -2.16, "Si124": 2.72, "H126": -0.74}, "gap_eV": {"r²SCAN+rVV10": 2.61, "HSE06-D3(BJ)": 3.58}, "band_edges_from_the_vacuum_eV": {"r²SCAN+rVV10": {"highest_filled": -5.35, "lowest_empty": -2.74}, "HSE06-D3(BJ)": {"highest_filled": -5.97, "lowest_empty": -2.39}}, "dipole_e_Å": -0.56}, {"state": "the path's start", "is": "a minimum", "energy_eV": 0.11, "lengths_Å": {"Si124–N98": 3.29, "Si124–H126": 1.64}}, {"state": "the saddle", "is": "a saddle", "energy_eV": 0.54, "lengths_Å": {"Si124–N98": 2.46, "Si124–H126": 1.81}, "angles_deg": {"H126–Si124–N98": 76}, "stiff_vibrations_per_cm": [2059, 2229, 2299], "bonded_neighbours_Å": {"N98": "Si87 1.65, Si71 1.73", "Si124": "H127 1.46, H125 1.48, H126 1.81, N101 1.78", "H126": "Si93 1.52, Si124 1.81"}, "bader_charges_e": {"N98": -2.11, "Si124": 2.63, "H126": -0.71}, "gap_eV": {"r²SCAN+rVV10": 2.32, "HSE06-D3(BJ)": 3.24}, "dipole_e_Å": -0.72}, {"state": "the path's end", "is": "a minimum", "energy_eV": 0.39, "lengths_Å": {"Si124–N98": 2.0, "Si124–H126": 2.15}, "stiff_vibrations_per_cm": [2224, 2331, 2380], "bonded_neighbours_Å": {"N98": "Si87 1.69, Si71 1.77, Si124 2.00", "Si124": "H127 1.46, H125 1.48, N101 1.88, N98 2.00", "H126": "Si93 1.46"}, "bader_charges_e": {"N98": -2.21, "Si124": 2.73, "H126": -0.67}, "gap_eV": {"r²SCAN+rVV10": 2.07, "HSE06-D3(BJ)": 3.01}, "dipole_e_Å": -0.89}]}, "structures": {"about": "Positions in Å of the reacting groups and the atoms that hold them, with the vacuum along +z. The slab is periodic in its plane, so two bonded atoms may be printed a cell apart. The minima and saddles are r²SCAN+rVV10's.", "the path's start": "Si71 5.42 6.18 11.62; Si87 7.92 6.15 12.78; Si93 7.82 9.05 12.92; N98 6.33 6.15 13.03; N101 4.65 9.93 13.04; Si124 5.05 8.88 14.33; H125 4.88 9.45 15.67; H126 6.68 8.81 14.18; H127 4.59 7.50 14.27", "the saddle": "Si71 5.38 6.22 11.59; Si87 7.89 6.27 12.80; Si93 7.81 9.13 12.94; N98 6.27 6.47 13.06; N101 4.68 9.76 13.08; Si124 5.08 8.35 14.09; H125 5.43 8.63 15.50; H126 6.80 8.88 14.06; H127 3.99 7.37 14.13", "the path's end": "Si71 5.36 6.22 11.55; Si87 7.87 6.36 12.81; Si93 7.82 9.23 13.00; N98 6.22 6.60 13.05; N101 4.68 9.65 13.10; Si124 5.08 8.00 13.91; H125 5.69 8.18 15.25; H126 6.92 9.10 14.14; H127 3.86 7.25 14.14"}, "run_times": ["search for the lowest product with the learned potential PET-MAD and D3(BJ), 2 runs (148 atoms): 625 to 838 s each on 16 vCPUs (AMD EPYC).", "first guesses at the step's saddles with the learned potential PET-MAD and D3(BJ), 2 runs (148 atoms): 646 to 1,051 s each on 16 vCPUs (AMD EPYC).", "relaxations with a learned potential, and not DFT, 2 runs (148 atoms): 34 to 35 s each on one shared H100.", "checks of the proposed structures with the learned potential PET-MAD and D3(BJ), 3 runs (148 atoms): 25 to 170 s each on 8 vCPUs (AMD EPYC, Intel Xeon).", "r²SCAN+rVV10 relaxation in VASP, with the learned potential PET-MAD choosing the steps, 10 runs (123 to 148 atoms): 359 to 624 s each on 32 vCPUs (AMD EPYC, Intel Xeon).", "r²SCAN+rVV10 single point in VASP, after a rough start in RPBE, 13 runs (123 to 148 atoms): 245 to 421 s each on 32 vCPUs (AMD EPYC, Intel Xeon).", "r²SCAN+rVV10 relaxation of a molecule in VASP, with the learned potential PET-MAD choosing the steps (25 atoms): 618 s on 8 vCPUs (Intel Xeon).", "r²SCAN+rVV10 single point of a molecule in VASP, after a rough start in RPBE (25 atoms): 354 s on 8 vCPUs (AMD EPYC).", "search for the step's paths with the learned potential PET-MAD and D3(BJ) (148 atoms): 5,916 s on 16 vCPUs (AMD EPYC).", "searches for saddles and their ends with a learned potential, and not DFT, 3 runs (148 atoms): 16 to 302 s each on one shared H100.", "turning groups about their bonds, with no energies: 5 s on 4 vCPUs (AMD EPYC).", "r²SCAN+rVV10 search for saddles and their ends in VASP, with the learned potential PET-MAD choosing the steps (148 atoms): 5,003 s on 32 vCPUs (AMD EPYC).", "rev-vdW-DF2 single point in VASP, after a rough start in RPBE, 4 runs (148 atoms): 225 to 309 s each on 16 vCPUs (AMD EPYC, Intel Xeon).", "RPBE single point in VASP, after a rough start in RPBE, 4 runs (148 atoms): 184 to 206 s each on 16 vCPUs (AMD EPYC, Intel Xeon).", "HSE06-D3(BJ) single point in VASP, after a rough start in RPBE, 4 runs (148 atoms): 419 to 690 s each on 32 vCPUs (AMD EPYC, Intel Xeon).", "r²SCAN+rVV10 force constants by finite differences in VASP, 3 runs (148 atoms): 5,317 to 7,385 s each on 32 vCPUs (AMD EPYC, Intel Xeon)."]}